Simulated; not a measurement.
{"formula": "BiMnO3", "space_group": "C2/c", "property": "the optical frequencies, with the atoms that move in each", "method": {"name": "lattice dynamics at Γ, starting from the crystal as relaxed in BLYP", "program": "our DFT code", "run_in": "BLYP", "as_run": ["Our DFT code calculated the vibrations at Γ by perturbation theory in BLYP, for the relaxed crystal, in its magnetic order and averaged over that order's domains."], "in_general": "The harmonic frequencies at the zone centre of the primitive cell are calculated in the ground state's own method and magnetic order, for a metal or an insulator. They leave out the longitudinal shift, anharmonicity and the rest of the zone, so they can't show that a crystal is stable. Against 15 or more crystals' measurements, r²SCAN's and HSE06's highest frequency was typically 2 or 3% off, more if soft. Our DFT code gives the force constants, or VASP the forces on displaced atoms, from which our own scripts take them. The scripts impose the crystal's symmetry and the acoustic sum rule, and find the modes."}, "notes": ["Our DFT code calculated the vibrations at Γ by perturbation theory in BLYP, for the relaxed crystal, in its magnetic order and averaged over that order's domains."], "values": {"lowest_optical_vibration_at_Γ_in_cm⁻¹": 41, "highest_vibration_at_Γ_without_the_longitudinal_shift_in_cm⁻¹": 574}, "structure": {"cell": {"a": 9.93, "b": 5.819, "c": 10.179, "beta": 112.92}, "sites": [["Bi", "8f", 0.141, 0.2214, 0.6186], ["Mn", "4c", 0.25, 0.25, 0], ["Mn", "4e", 0, 0.1864, 0.25], ["O", "8f", 0.1064, 0.1612, 0.0749], ["O", "8f", 0.1394, 0.4023, 0.3723], ["O", "8f", 0.1508, 0.0586, 0.8322]], "relaxed_in": "BLYP", "starting_structure": "a calculated one from the Materials Project"}, "notes_on_the_results": {"notes": ["Optical vibrations at Γ in cm⁻¹, each with the element that has the largest share of its kinetic energy: 41 (78% Bi), 61 (78% Bi), 62 (70% Bi), 64 (92% Bi), 73 (88% Bi), 78 (57% O), 79 (92% Bi), 93 (95% Bi), 94 (84% Bi), 94 (52% O), 99 (95% Bi), 118 (51% Mn), 126 (74% Mn), 129 (79% O), 135 (63% Mn), 162 (49% O), 165 (62% Mn), 169 (45% Mn), 195 (65% O), 198 (70% O), 199 (50% Mn), 202 (66% O), 228 (88% O), 229 (68% O), 246 (50% Mn), 249 (93% O), 263 (57% O), 284 (60% O), 294 (50% O), 302 (87% O), 313 (75% O), 321 (79% O), 325 (97% O), 332 (76% O), 332 (75% O), 337 (96% O), 344 (80% O), 350 (54% O), 351 (88% O), 378 (95% O), 388 (91% O), 413 (96% O), 414 (99% O), 423 (73% O), 427 (71% O), 427 (96% O), 432 (72% O), 438 (96% O), 445 (91% O), 468 (87% O), 471 (90% O), 483 (95% O), 494 (86% O), 497 (91% O), 559 (91% O), 574 (91% O), 574 (100% O). In a polar crystal these are the transverse frequencies.", "Each element's frequency in cm⁻¹, if one of its atoms moved in every primitive cell, all in step, with the other atoms held, as a root mean square over sites and directions: Bi 107, Mn 265 and O 367. The root mean square of all the frequencies at Γ, with the three acoustic ones as zero, is 312 cm⁻¹."]}, "run_times": {"this_calculation": ["Our DFT code, BLYP DFPT Γ-point phonons with their ground state (40 atoms, 48 k-points, spin-polarised): 6.4 h on 16 vCPUs (AMD EPYC)."]}}